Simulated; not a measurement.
{"formula": "Cs2Pd2Au", "space_group": "R-3m", "property": "optical response and colour of a metal", "method": {"name": "r²SCAN+rVV10", "program": "dft", "known_error": "In our tests on 21 metals, its reflectance near 633 nm missed the measured one by 4 percentage points in the median, but by 19 to 28 in copper, TiN and AuAl₂, and in an earlier test by 38 in VN."}, "notes": ["The spectrum is that of independent particles, without local fields or spin–orbit coupling. The free electrons' damping isn't calculated, but taken as 0.1 eV. The transitions between bands are smeared by 0.1 eV, and their lifetimes, which would smooth peaks and dips, are left out.", "A reflectance is a flat surface's at normal incidence, and the colour is that of its mirror reflection in daylight. They and ε are means over polarisations. The film is free-standing and has that mean ε, and the sunlight is AM1.5G. The sphere is far smaller than the wavelength, and a value for a range is a mean over photon energy.", "r²SCAN+rVV10 puts the filled d bands of Au too high, so any transitions from them begin too low, in a true metal by some tenths of an eV. These are the figures of the magnetic order that is given, and can change much with that order. The plasma energy and colour can be far off if the moments are false. Local fields would change ε most for light polarised perpendicular to its layers.", "The lowest plasmon is taken as the first energy at which ε₁ rises through zero with an ε₂ under 2, or under 5 if that zero is sharp. The strongest peak of energy loss can lie far higher."], "caution": "The crystal's structure or ground state is in some doubt; see the notes after the results.", "structure": {"cell": {"a": 4.651, "c": 32}, "sites": [["Cs", "6c", 0, 0, 0.4209], ["Pd", "6c", 0, 0, 0.3255], ["Au", "3a", 0, 0, 0]], "relaxed_in": "r²SCAN+rVV10", "starting_structure": "a calculated one from the Alexandria database"}, "values": {"unscreened_plasma_energy_of_free_electrons_eV": 3.75, "least_unscreened_plasma_energy_over_polarisations_eV": 1.48, "polarisation_of_plasmon_and_onset": "across c", "lowest_plasmon_eV": 3.9, "interband_onset_eV": null, "width_of_clear_window_above_plasmon_eV": 0.0, "reflectance_percent": {"450 nm": 31, "550 nm": 36, "633 nm": 40, "650 nm": 41}, "permittivity_at_633_nm": {"ε1": -1.5, "ε2": 4.5}, "interband_ε2": {"0.5 eV": 5.8, "0.75 eV": 9.6, "1 eV": 8.6, "1.25 eV": 7.1, "1.5 eV": 6.1, "2 eV": 4.2, "3 eV": 3.2, "5 eV": 2.7}, "plasmonic_quality_−ε1/ε2_at_633_nm": 0.33, "colour_CIELAB": {"L*": 67, "a*": 2, "b*": 6, "C*": 6}, "sunlight_absorbed_by_an_opaque_piece_percent": 55, "daylight_through_a_10_nm_film_percent": 67, "width_of_hyperbolic_range_eV": 0.0, "absorption_of_a_small_sphere_in_water_um2_per_um3": {"400 to 700 nm": 38, "700 to 1350 nm": 12}, "mean_interband_ε2_from_800_to_2500_nm": 7.8}, "ground_state": {"method": "r²SCAN+rVV10", "program": "dft", "energy_above_hull_meV_per_atom": 1, "magnetic_order": "ferromagnetic", "kind_of_order_is_decided_in_this_method": false}, "notes_on_the_results": {"notes": ["The free electrons' plasma energy is 3.75 eV (4.5 across c and 1.5 along c). The plasmon is given for light polarised across c, where the crystal conducts best. With the transitions between bands, the lowest plasmon lies at 3.90 eV, where that polarisation's ε₁ rises through zero and ε₂, with the free electrons' part, is 1.9. By axis, the lowest plasmons are: 3.90 eV across c and 6.15 eV (a zero at 0.51 eV is too damped) along c.", "Up to 8 eV, the mean ε₂ of the transitions between bands has local peaks of 9.5 at 0.8 eV and 3.5 at 4.5 eV. For light polarised across c, the ε₂ of the transitions between bands is already over 1 at 0.3 eV, the lowest energy that is looked at, so no onset is given. It is over 1 at the plasmon, so no clear window, in which it would stay under 1, opens there.", "At 633 nm, by axis, ε is −4.0 + 5.5i across c and 3.5 + 2.4i along c. Depending on the polarisation, it reflects 53% across c and 14% along c, a contrast of 39 points.", "Between 0.5 and 5 eV, a small sphere of it in water absorbs with its most prominent peak at 3.32 eV, where its cross-section for each volume is 56 μm² per μm³ and ε is −1.2 + 2.7i for the polarisation that absorbs most. The sphere's plasmon needs ε₁ near −3.5 and a small ε₂.", "From 0.51 eV to 3.89 eV, ε₁ is negative for one polarisation and positive for another, and that is the widest of several such stretches. But to count as hyperbolic it has to be larger in size than ε₂ in both, and no such range is 0.05 eV wide. Within that stretch it comes nearest at 1.72 eV, where ε is −5.4 + 6.8i across c and 3.2 + 2.5i along c.", "The remaining notes are on the crystal's structure and ground state.", "The magnetic order is undecided, since the lowest states are too close to rank with confidence. DFT often gives a metal weak moments that the real one lacks, so this one's may not be real."]}, "run_times": {"this_property": ["r²SCAN+rVV10 single point with independent-particle optics (5 atoms, 512 k-points, 101 bands, k·p interpolation between the k-points, spin-polarised): 29 s on 16 vCPUs (AMD EPYC)."]}}